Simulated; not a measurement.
{"title": "H• breaking the Si–Si back bond of (*Si)₂SiF₂, on Si(100)-(2×1), with one F on each dimer atom (after 1 F₂)", "sort": "a radical's attack on a back bond", "process": "chemical etching, by neutral molecules or atoms in a vacuum, with no ions, light or solvent", "equation": "(*Si)₂SiF₂ + H(g) → (*Si)SiHF₂ + *Si•", "notation": "A star marks an atom that is bound to the rest of the solid, a dot a dangling bond, and (g) one molecule or atom in the gas.", "surface": "Si(100)-(2×1), with one F on each dimer atom. The surface had already been through (*Si)₂(*SiF)SiF + F₂(g) → (*Si)₂SiF₂ + *SiF₂. Each earlier step gave the lowest such product that a search found, whatever its barrier.", "molecules": ["H, hydrogen atom"], "series": [{"series": "A radical breaks one of a surface atom's bonds (the surface: Si(100)-(2×1), with one F on each dimer atom; the site: 1; the bond: to *Si (a back bond); the atom's end groups: F₂; the atom's bonds to the solid: 2; the atom that the radical attacks: the reacting one; the earlier steps: 1 × F₂)", "what_changes": "the etchant", "here": "H"}, {"series": "A radical breaks one of a surface atom's bonds (the etchant: H; the atom's end groups: F₂; the atom's bonds to the solid: 2; the atom that the radical attacks: the reacting one; the earlier steps: 1 × F₂; the kind of bond: one to the solid)", "what_changes": "the surface and its site, and where an atom has unlike bonds the one that breaks", "here": "Si(100)-(2×1), with one F on each dimer atom; site 1; (*Si)₂SiF₂; bond to *Si (a back bond)"}, {"series": "A radical breaks one of a surface atom's bonds (the etchant: H; the surface: Si(100)-(2×1), with one F on each dimer atom; the site: 1; the atom's end groups at first: F; the atom that the radical attacks: the reacting one; the kind of bond: one to the solid; the earlier steps' gas: F₂)", "what_changes": "the number of earlier steps on that atom, and where an atom has unlike bonds the one that breaks", "here": "1, (*Si)₂SiF₂, bond to *Si (a back bond)"}, {"series": "A radical breaks one of a surface atom's bonds (the etchant: H; the surface: Si(100)-(2×1), with one X on each dimer atom; the site: 1; the bond: to *Si (a back bond); the atom's end groups: X₂; the atom's bonds to the solid: 2; the atom that the radical attacks: the reacting one; the earlier steps: 1 × X₂)", "what_changes": "the halogen X", "here": "F"}], "method": {"slab": "The slab was cut from the bulk crystal, with 7 atomic layers and an H-capped back. The lowest 2 layers and their H are held. For this record DFT relaxed all but the 32 held atoms of the slab's 82 (Si₅₆H₁₆F₁₀), in a periodic cell of 10.87 by 10.87 Å at 90° (1.18 nm²) that is 25 Å high.", "dft": "Plane-wave PAW DFT, with a cutoff of 570 eV (around which the plane waves fade out), a 2×2 mesh of k-points shifted from Γ by 0.5 and 0.5 of a step, Gaussian smearing of 0.01 eV and a dipole correction. Each gas is one molecule in a box, at the same cutoff. Structures were converged on r²SCAN+rVV10's own forces, to 0.03 eV/Å unless a doubt says otherwise, by our optimiser, in which a learned potential only chooses the next point. Each energy is then a single point with a search for lower electronic states, magnetic ones included. The values in HSE06-D3(BJ), rev-vdW-DF2 and RPBE are such single points on r²SCAN+rVV10's structures, and not those methods' own minima or saddles. RPBE has no dispersion term, so can put a state that dispersion binds, as it does a large adsorbed molecule, far too high.", "search": "Paths were searched with the potential PET-MAD (PET-MAD-S 1.6, learned from r²SCAN without spin), with D3(BJ) added. From 2 choices of reacting atoms it relaxed 80 poses with the bonds half made, tried to climb from 6 of them to saddles, and drove the bonds from 26 other starts, and found 0 paths. The lowest paths, if any, were then tried in DFT. A lower path, or another reaction altogether, may exist. Any barrier between the gas and the path's start wasn't searched for in DFT. Beside those counts, a second search from 24 new starts, with another learned potential, offered DFT one further path. Paths that begin after some other reaction were refused. The lowest product was also sought by a second search, from new starts. Products with no other broken bond were also sought from every side of the bond. The searches for paths gave DFT none of this step. In a further try DFT led the etchant to the bond along 5 open lines, which PET-MAD had helped to choose. On a line, one of the etchant's atoms was held near points 0.2 Å apart while the rest relaxed roughly, and was then let go. Saddles were sought freely from the humps of any line that ended as asked. Of 5 starts, 5 gave the step's new bonds with no other change, and none took the etchant to another atom or bond. The path that is given came from that try.", "clusters": "A value “on a cluster” is the slab's in HSE06-D3(BJ), plus the named method's less HSE06-D3(BJ)'s on H13F2Si6, which is cut from each structure around the reacting atoms, with H on its 12 cut bonds. A gas is its own cluster. Those runs are the DFT code's, all-electron and scalar-relativistic, with the functionals in x2c-TZVPPall with added diffuse functions, and with no counterpoise correction. CCSD(T) is on restricted Hartree–Fock orbitals, with a frozen core and frozen natural orbitals, in x2c-TZVPPall, and MP2 adds the step to x2c-QZVPPall with diffuse functions, without extrapolating. Whatever the cluster leaves out, such as most of a molecule's binding by dispersion, stays the hybrid's. As a test of the cut, the change from r²SCAN+rVV10 to HSE06-D3(BJ) in the reaction energy differs by 0.01 eV between cluster and slab, or 1% of that value. The lowest product has a cluster of its own, around its reacting atoms and any other changed bonds, which is cut from the surface before the step too. No test of that cut is given.", "zero_point_terms": "They are harmonic, from the vibrations of 9 atoms at and around the reacting bonds, with all the others held.", "warnings": "The optimiser's points go through the program's interface for dynamics, which can warn of a trajectory's energy whenever the search jumps to an unrelated structure. A real change of electronic state at a given structure shows against its single point, and is then listed as a doubt."}, "known_errors": ["For five abstractions of H from silanes and germane by H or Br atoms in the gas, whose measured activation energies are 0.03 to 0.22 eV, r²SCAN+rVV10 and HSE06-D3(BJ) gave no barrier, and CCSD(T) on r²SCAN+rVV10's paths was 67% too low, so all missed our mark. The highest step of one atom's removal didn't predict the measured activation energies of eight whole etches of Si and SiO₂, and missed our mark. Three of those, all by halogens or their atoms, had a stage for which no path to a stable product was found, and the other five were off by 0.8 eV on average (about 80%).", "In a random 44 steps with a whole barrier, a harder search from another seed moved that by a mean 0.04 eV (3%), and lowered no highest saddle by over 0.05 eV, but in two it found only a barrier 0.3 or 0.5 eV (5 or 48%) higher. Of eight with a partial or stray path, it lowered one by 1.05 eV (75% of those barriers' mean). Of 11 with no barrier, it gave a saddle in one. ", "Energies are electronic ones, extrapolated to no smearing, with no zero-point, thermal or entropy terms and no spin–orbit coupling. They hold for this slab and coverage, and the slab's size wasn't varied for this case.", "A surface that earlier steps prepared may not be in its lowest form. "], "doubts": ["Semilocal DFT spreads an unpaired electron too widely, which usually lowers a radical's barriers, and can remove them.", "Some of these results are doubtful; see the notes after them."], "reacting_bonds": {"mechanism_searched": "The radical binds to the reacting Si atom, and the bond parts. An attack on the bond's other atom is another step.", "site_and_mechanism": "directly", "bonds_to_form": ["Si49–H83"], "bonds_to_break": ["Si49–Si48"]}, "outcome": "No barrier was found along this path. DFT followed it to the reacted state. It starts 0.05 eV below the reactants apart, with the gas's nearest atom 2.7 Å from one of the surface's. The etchant was led in along one line, and was let go 1.7 Å from the atom at which it was aimed. From any point to a later one the energy rose by no more than 0.01 eV. A free etchant may well be drawn to another atom first.", "values": [{"quantity": "barrier from the path's start to its end", "definition": "No saddle was found, in r²SCAN+rVV10. The other methods didn't test that.", "eV": {"r²SCAN+rVV10": 0.0}}, {"quantity": "reaction energy", "definition": "The energy of the path's end less that of the reactants apart. It's negative where the step releases energy. The product is the minimum in which this path ends, and may not be the lowest.", "eV": {"r²SCAN+rVV10": -1.29, "CCSD(T) on a cluster": -1.24, "HSE06-D3(BJ)": -1.19, "rev-vdW-DF2": -1.37, "RPBE": -1.24, "ωB97M-V on a cluster": -1.25}, "agreement": "The slab's 3 methods with dispersion agree on the sign, and span 0.18 eV, or 14% of r²SCAN+rVV10's value. RPBE, without dispersion, has the same sign as r²SCAN+rVV10.", "zero_point_term_to_add_eV": {"r²SCAN+rVV10": 0.21}}, {"quantity": "reaction energy to the lowest product found", "definition": "The same equation's energy, to the lowest product of a separate search over sites and conformers, which a learned potential proposed and DFT relaxed. No path to that product was calculated. This case's series take this value. Its route or site: directly. In it Si41 is bonded to Si37, Si50 and Si34; Si49 is bonded to H83, F73, F81 and Si48; H83 is bonded to Si49.", "eV": {"r²SCAN+rVV10": -1.37, "CCSD(T) on a cluster": -1.32, "HSE06-D3(BJ)": -1.26, "rev-vdW-DF2": -1.46, "RPBE": -1.26, "ωB97M-V on a cluster": -1.35}, "agreement": "The slab's 3 methods with dispersion agree on the sign, and span 0.20 eV, or 15% of r²SCAN+rVV10's value. RPBE, without dispersion, has the same sign as r²SCAN+rVV10."}], "states": {"about": "All of these are r²SCAN+rVV10's, unless a key names another method. An atom's number is its place in the cell, and a bonded neighbour is any atom within about 1.3 times the sum of the covalent radii, which at a saddle can be a mere contact. Energies count from the surface before the step, with any arriving gas far away. Stiff vibrations are the harmonic ones above 1300 cm⁻¹, of the atoms around the reacting bonds alone. Bader's charges are left out where their basins were doubtful, and on a slab with covalent bonds between like atoms, where their signs can mislead. Löwdin's are on another scale, and are too positive by the electrons that their orbitals miss, as their mean shows. Atoms' moments are Hirshfeld's. A slab's gap and edges are those of the whole thin slab at its k-points, surface states and underside included, so they aren't the material's own. Those points omit Γ, so they can overstate even the slab's gap, and serve only to compare states. The dipole is the whole cell's, and is positive where its positive end is on top.", "in_order": [{"state": "the surface before the step", "is": "a minimum", "lengths_Å": {"Si49–Si48": 2.35}, "bonded_neighbours_Å": {"Si48": "Si49 2.35, Si36 2.35, Si56 2.36, Si33 2.37", "Si49": "F81 1.58, F73 1.60, Si48 2.35, Si41 2.35"}, "loewdin_charges_e": {"Si48": -0.11, "Si49": 1.25, "mean of all atoms": 0.04}, "gap_eV": {"r²SCAN+rVV10": 1.44, "HSE06-D3(BJ)": 1.9}, "band_edges_from_the_vacuum_eV": {"r²SCAN+rVV10": {"highest_filled": -6.73, "lowest_empty": -5.29}, "HSE06-D3(BJ)": {"highest_filled": -7.11, "lowest_empty": -5.21}}, "dipole_e_Å": -1.02}, {"state": "the arriving gas", "is": "an atom of H", "bonded_neighbours_Å": {"H83": "none"}, "loewdin_charges_e": {"H83": 0.0, "mean of all atoms": 0.0}, "moments_muB": {"molecule": 1.0, "H83": 1.0}}, {"state": "the path's start", "is": "no minimum, but the outer end of the line along which the etchant was led", "energy_eV": -0.05, "lengths_Å": {"Si49–H83": 3.16, "Si49–Si48": 2.35}}, {"state": "the path's end", "is": "a minimum", "energy_eV": -1.29, "lengths_Å": {"Si49–H83": 1.48, "Si49–Si48": 3.68}, "stiff_vibrations_per_cm": [2228], "bonded_neighbours_Å": {"Si48": "Si36 2.32, Si56 2.33, Si33 2.34", "Si49": "H83 1.48, F81 1.58, F73 1.60, Si41 2.37", "H83": "Si49 1.48"}, "loewdin_charges_e": {"Si48": -0.02, "Si49": 1.37, "H83": -0.11, "mean of all atoms": 0.04}, "moments_muB": {"cell": -1.0, "Si48": -0.51}, "gap_eV": {"r²SCAN+rVV10": 0.84, "HSE06-D3(BJ)": 1.18}, "dipole_e_Å": -0.98}]}, "structures": {"about": "Positions in Å of the reacting groups and the atoms that hold them, with the vacuum along +z. The minima and saddles are r²SCAN+rVV10's. The slab is periodic in its plane, so two bonded atoms may be printed a cell apart.", "the path's start": "Si33 -0.03 5.43 12.44; Si36 2.75 2.75 12.30; Si41 4.14 6.78 13.72; Si48 1.37 4.01 13.72; Si49 2.58 5.57 14.99; Si56 0.49 2.20 14.95; F73 1.50 6.65 15.45; F81 3.17 4.99 16.34; H83 0.78 5.06 17.53", "the path's end": "Si33 -0.01 5.44 12.44; Si36 2.74 2.72 12.26; Si41 4.13 6.79 13.80; Si48 1.36 3.97 13.64; Si49 3.03 6.39 15.86; Si56 0.53 2.23 14.95; F73 2.54 7.88 16.14; F81 4.09 6.02 16.98; H83 1.86 5.50 16.00"}, "notes_on_the_results": {"doubts": ["The program warned of the electronic state or energy of the lowest product (changed spin)."]}, "run_times": ["search for the lowest product with the learned potential PET-MAD and D3(BJ), 3 runs (82 to 83 atoms): 253 to 282 s each on 16 vCPUs (AMD EPYC, Intel Xeon).", "r²SCAN+rVV10 relaxation, with the learned potential PET-MAD choosing the steps, 14 runs (80 to 83 atoms): 31 to 705 s each on 16 vCPUs (AMD EPYC, Intel Xeon).", "r²SCAN+rVV10 single point, with a search for lower electronic states, 16 runs (80 to 83 atoms): 46 to 381 s each on 16 vCPUs (AMD EPYC, Intel Xeon).", "r²SCAN+rVV10 relaxation of a molecule in the DFT code, with the learned potential PET-MAD choosing the steps, 2 runs (1 to 2 atoms): 16 to 28 s each on 8 vCPUs (AMD EPYC).", "r²SCAN+rVV10 single point of a molecule in the DFT code, with a search for lower electronic states, 2 runs (1 to 2 atoms): 18 to 33 s each on 8 vCPUs (AMD EPYC).", "relaxations with the learned potential PET-MAD and D3(BJ) (82 atoms): 104 s on 8 vCPUs (Intel Xeon).", "search for the step's paths with the learned potential PET-MAD and D3(BJ), 2 runs (83 atoms): 307 to 2,492 s each on 16 vCPUs (Intel Xeon).", "starts for a second search with the learned potential PET-MAD and D3(BJ), 2 runs (83 atoms): 138 to 215 s each on 8 vCPUs (AMD EPYC).", "searches for saddles and their ends with a learned potential, and not DFT, 2 runs (83 atoms): 72 to 106 s each on one shared H100.", "single points on a second search's paths with the learned potential PET-MAD and D3(BJ) (83 atoms): 36 s on 4 vCPUs (AMD EPYC).", "r²SCAN+rVV10 search for saddles and their ends in the DFT code, with the learned potential PET-MAD choosing the steps, 2 runs (83 atoms): 2,831 to 12,098 s each on 16 vCPUs (AMD EPYC).", "rev-vdW-DF2 single point of a molecule in the DFT code, with a search for lower electronic states (1 atoms): 14 s on 8 vCPUs (AMD EPYC).", "RPBE single point of a molecule in the DFT code, with a search for lower electronic states (1 atoms): 9 s on 8 vCPUs (AMD EPYC).", "HSE06-D3(BJ) single point of a molecule in the DFT code, with a search for lower electronic states (1 atoms): 10 s on 8 vCPUs (AMD EPYC).", "rev-vdW-DF2 single point, with a search for lower electronic states, 4 runs (82 to 83 atoms): 32 to 118 s each on 16 vCPUs (AMD EPYC).", "RPBE single point, with a search for lower electronic states, 4 runs (82 to 83 atoms): 34 to 155 s each on 16 vCPUs (AMD EPYC, Intel Xeon).", "HSE06-D3(BJ) single point, with a search for lower electronic states, 3 runs (82 to 83 atoms): 17 to 24 s each on one H200.", "r²SCAN+rVV10 force constants by finite differences in the DFT code, 6 runs (82 to 83 atoms): 300 to 1,723 s each on 16 vCPUs (AMD EPYC, Intel Xeon).", "r²SCAN+rVV10 force constants by finite differences in the DFT code (1 atoms): 32 s on 8 vCPUs (AMD EPYC).", "search for open lines to the bond with the learned potential PET-MAD and D3(BJ) (83 atoms): 239 s on 16 vCPUs (Intel Xeon).", "r²SCAN+rVV10 search for a direct attack in the DFT code, with the learned potential PET-MAD choosing the steps, 5 runs (83 atoms): 695 to 2,760 s each on 16 vCPUs (AMD EPYC, Intel Xeon).", "first guesses at the step's saddles with the learned potential PET-MAD and D3(BJ) (83 atoms): 221 s on 16 vCPUs (AMD EPYC).", "relaxations with a learned potential, and not DFT (83 atoms): 22 s on one shared H100.", "checks of the proposed structures with the learned potential PET-MAD and D3(BJ) (83 atoms): 12 s on 8 vCPUs (Intel Xeon).", "search for an intact product with the learned potential PET-MAD and D3(BJ) (83 atoms): 388 s on 16 vCPUs (AMD EPYC).", "HSE06-D3(BJ) single point, with a search for lower electronic states (83 atoms): 818 s on 16 vCPUs (Intel Xeon).", "single points of a molecule or a capped cluster in HSE06-D3(BJ), ωB97M-V, r²SCAN+rVV10, in a triple-zeta basis, in the DFT code, 5 runs (1 to 21 atoms): 4 to 77 s each on 8 vCPUs (AMD EPYC, Intel Xeon).", "CCSD(T) of a molecule or a capped cluster in a triple-zeta basis, with MP2 in a quadruple-zeta one, in the DFT code, 4 runs (20 to 21 atoms): 152 to 668 s each on 16 vCPUs (AMD EPYC, Intel Xeon).", "CCSD(T) of a molecule or a capped cluster in a triple-zeta basis, with MP2 in a quadruple-zeta one, in the DFT code (1 atoms): 3 s on 8 vCPUs (AMD EPYC)."]}